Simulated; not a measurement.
{"formula": "Ba2As2O7", "space_group": "P-1", "property": "elastic stiffness", "method": {"name": "r²SCAN, from the stresses under strains of about 1% with the atoms relaxed, at 0 K", "program": "dft", "known_error": "In our tests of r²SCAN on semiconductors and insulators without moments, the bulk modulus was typically 6% from the measured one (167 crystals), and the shear modulus 4%, mostly too high (57)."}, "notes": ["The constants are the independent ones, in Voigt's notation, with x along a and y in the plane of a and b.", "The first three moduli are a polycrystal's, as Hill's means of Reuss's and Voigt's bounds, and they give the sound speeds and the Debye temperature. The hydrostatic bulk modulus is a single crystal's, in the limit of zero pressure. The minimum conductivity is Cahill's estimate of what vibrations alone would carry in the same solid fully disordered, at high temperature, and isn't the crystal's.", "An elastically stable crystal can still have unstable vibrations.", "The remaining notes are on the crystal's structure and ground state.", "The gap in r²SCAN is typically 20 to 30% too narrow, by our tests."], "caution": "Some of these results are doubtful; see the notes after them.", "values": {"bulk_modulus_GPa": 45.1, "shear_modulus_GPa": 21.3, "young_modulus_GPa": 55.1, "poisson_ratio": 0.3, "elastically_stable": true, "elastic_constants_GPa": {"C11": 93.6, "C12": 16.5, "C13": 24.8, "C22": 95.4, "C23": 29.1, "C33": 112, "C44": 16.2, "C55": 19.4, "C66": 13.1, "C14": 8.9, "C15": 7.9, "C16": -0.7, "C24": 0.5, "C25": 6.2, "C26": 0.4, "C34": 17.4, "C35": 4.7, "C36": -2.1, "C45": 1.3, "C46": 2.4, "C56": 4.8}, "density_g_per_cm3": 4.87, "hydrostatic_bulk_modulus_GPa": 41.2, "bulk_modulus_bounds_GPa": [41.2, 49.1], "shear_modulus_bounds_GPa": [17.4, 25.1], "universal_anisotropy_index": 2.4, "bulk_over_shear_modulus": 2.12, "young_moduli_along_x_y_z_GPa": [82.0, 84.1, 81.6], "linear_compressibilities_along_x_y_z_per_TPa": [9.54, 7.12, 7.65], "longitudinal_sound_speed_km_per_s": 3.89, "transverse_sound_speed_km_per_s": 2.09, "mean_sound_speed_km_per_s": 2.33, "debye_temperature_K": 272, "minimum_lattice_thermal_conductivity_W_per_m_K": 0.69}, "structure": {"cell": {"a": 7.419, "b": 7.428, "c": 13.404, "alpha": 86.84, "beta": 82.93, "gamma": 89.55}, "sites": [["Ba", "2i", 0.1249, 0.1494, 0.3615], ["Ba", "2i", 0.2667, 0.2637, 0.6524], ["Ba", "2i", 0.2848, 0.8294, 0.8606], ["Ba", "2i", 0.3334, 0.5864, 0.1565], ["As", "2i", 0.1936, 0.3408, 0.9135], ["As", "2i", 0.2014, 0.0743, 0.1075], ["As", "2i", 0.2012, 0.6826, 0.4105], ["As", "2i", 0.3995, 0.7323, 0.6044], ["O", "2i", 0.025, 0.0139, 0.1925], ["O", "2i", 0.0237, 0.8156, 0.4474], ["O", "2i", 0.0318, 0.4262, 0.8502], ["O", "2i", 0.0868, 0.2072, 0.019], ["O", "2i", 0.1324, 0.5069, 0.3535], ["O", "2i", 0.2553, 0.8939, 0.6461], ["O", "2i", 0.285, 0.5986, 0.5234], ["O", "2i", 0.3047, 0.9036, 0.0495], ["O", "2i", 0.319, 0.4993, 0.9573], ["O", "2i", 0.3343, 0.2017, 0.846], ["O", "2i", 0.3388, 0.21, 0.1601], ["O", "2i", 0.3619, 0.802, 0.3381], ["O", "2i", 0.4075, 0.1992, 0.4615], ["O", "2i", 0.422, 0.5827, 0.7006]], "relaxed_in": "r²SCAN", "starting_structure": "a calculated one from the Materials Project"}, "ground_state": {"method": "r²SCAN", "program": "dft", "energy_above_hull_meV_per_atom": 0, "magnetic_order": "none"}, "notes_on_the_results": {"notes": ["The crystal is so anisotropic that its polycrystal's shear modulus, and what follows from that, is only a rough guide."]}, "run_times": {"this_property": ["r²SCAN relaxation in a fixed cell for the elastic constants, 11 runs (44 atoms, 32 k-points): from 36 s (4 steps) to 2.1 min (6 steps) on 16 vCPUs, summing to 13 min.", "r²SCAN relaxation in a fixed cell for the elastic constants, 2 runs (44 atoms, 32 k-points, 6 steps): 5 s each on one H100 GPU.", "Together these used 3.5 vCPU-hours and 10 s of an H100."]}}